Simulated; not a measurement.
{"formula": "BaSnO3", "space_group": "Pm-3m", "property": "an insulator's gap by self-consistent GW, with excitons in the screening", "method": {"name": "QSGW with the vertex, starting from the crystal as relaxed in r²SCAN", "program": "VASP 6.6.1; our DFT code", "as_run": ["QSGW with the vertex, by VASP on top of our DFT code's G₀W₀, on the structure that r²SCAN relaxed in our DFT code, without spin–orbit coupling or phonons. Starting from HSE06, the levels and orbitals are iterated in both G and the screening, first plainly and then with the attraction between electrons and holes in the screening."], "by_quantity": ["band gap, least direct gap: QSGW with the vertex"], "in_general": "Quasiparticle self-consistent GW, with a vertex that adds the attraction between electrons and holes to its screening, and so removes most of plain QSGW's excess. A like method missed measured gaps by 0.3 eV on average over 101 crystals (Großmann and colleagues, 2025). Spin–orbit coupling and phonons, which both narrow gaps, are left out. Our DFT code calculates the first step and VASP the further cycles. Our own scripts extrapolate the first step in plane waves and k-points, add the cycles' change, corrected for their coarse mesh, and interpolate onto denser bands.", "caveats": ["The vertex's step is from 16 k-points, with 21 filled bands and 29 empty ones. The numerical error is about ±0.20 eV, its largest part from the vertex's bands and cycles."]}, "notes": ["QSGW with the vertex, by VASP on top of our DFT code's G₀W₀, on the structure that r²SCAN relaxed in our DFT code, without spin–orbit coupling or phonons. Starting from HSE06, the levels and orbitals are iterated in both G and the screening, first plainly and then with the attraction between electrons and holes in the screening.", "The attraction between electrons and holes makes the electrons screen more strongly, and that is what narrows the gap.", "Spin–orbit coupling on Sn can narrow the gap by tenths of an eV or more where its p or d states form a band edge, above all a degenerate one."], "structure": {"cell": {"a": 4.131}, "sites": [["Ba", "1a", 0, 0, 0], ["Sn", "1b", 0.5, 0.5, 0.5], ["O", "3c", 0, 0.5, 0.5]], "relaxed_in": "r²SCAN", "starting_structure": "a measured one from the Crystallography Open Database"}, "values": {"band_gap_by_QSGW_with_the_vertex_in_eV": 3.72, "least_direct_gap_by_QSGW_with_the_vertex_in_eV": 4.12}, "notes_on_the_results": {"notes": ["Band gap by QSGW with the vertex: 3.72 eV, indirect, from R to Γ. The least direct gap is 4.12 eV, at Γ.", "Between the two edge states HSE06 gives a gap of 2.51 eV, one step of GW from it gives 3.42, QSGW gives 4.21 and QSGW with the vertex gives 3.72."], "on_the_method": {"uncertainty_of_the_calculation": {"band gap": "0.2 eV"}}}, "run_times": {"this_calculation": ["Our DFT code, G₀W₀@HSE06 quasiparticle energies with their ground state, 2 runs (5 atoms, 181 bands, 100 eV screening cutoff): 2.7 min (32 k-points) and 3.6 min (128 k-points) on 4 vCPUs (Intel Xeon).", "Our DFT code, G₀W₀@r²SCAN quasiparticle energies with their ground state, 4 runs (5 atoms, 2×2×2 k-mesh): from 12 s (181 bands, 100 eV screening cutoff) to 10 min (1,306 bands, 400 eV screening cutoff) on 4 vCPUs (Intel Xeon), summing to 14 min.", "Our DFT code, r²SCAN single point with band energies (5 atoms, 128 k-points, bands at 10 k-points): 2 s on 4 vCPUs (Intel Xeon)."]}}